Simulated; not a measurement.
{"material": "amorphous Ti₀.₆Hf₀.₄O₂ on GaN", "family": "amorphous insulators on GaN and silicon carbide", "design": {"channel": "GaN", "host": "Ti", "guest": "Hf", "share": 0.4, "nitrogen": 0}, "what": "one cell of amorphous Ti₀.₆Hf₀.₄O₂", "formula": "Hf14Ti21O70", "method": "Quenched from the melt with the learned potential PET-MAD, which also gave the vibrations, and relaxed with its cell in r²SCAN (our DFT code). The gap with vibrations is from one snapshot, so its difference from the gap at rest is noisy. A gap is at Γ. It passes over one filled level for every 20 anions, and up to as many empty ones that are spread over fewer than ten atoms. The optical permittivity is from r²SCAN in VASP.", "check_against_measurements": {"summary": "Barriers for holes were compared with 18 photoemission values from three groups, mostly of simple oxides on GaN. A change of insulator within one group's values was 0.63 eV off, against 1.03 eV for predicting no change, but among the metal oxides alone it was hardly better than predicting no change. Barriers for electrons failed the same check (1.6 eV off, no better than no change), and oxynitrides, the interface's own dipole and the other properties are unchecked.", "properties": {"barrier for holes": {"bar": "missed, with an error in a change of 0.63 eV, where 0.5 was allowed and predicting no change gives 1.03", "least_change_taken_as_resolved": "0.65 eV"}}, "failed": {"barrier for electrons": "an error in a change of 1.63 eV, against a bar of 0.50 and 1.60 for predicting no change"}}, "known_limit": "Against 12 measured cases on GaN and SiC, ten of this method's conduction edges were within about 0.8 eV, as often high as low. MgO's was about 3 eV too low, and that of an oxide of Al and Ti 1.5 eV too high. So a change in the barrier for electrons between insulators was no better than predicting none.", "caveats": ["By our own rule, a cell is partly crystallised if its cations' strongest Bragg peak is over half a perfect crystal's. Glassy ones have 0.15 to 0.4 of it, and some lie between.", "The hybrid's gaps of these glasses can miss those of real films by about 2 eV either way. Silica's is 9.9 eV against a measured 8.9 (Afanas'ev and Stesmans, 2000), and MgO's barriers on GaN are 2.3 eV for holes and 0.1 for electrons, against a measured 1.2 and 2.8 (Supardan and colleagues, 2019)."], "quench_ps": 14.1, "partly_crystallised": false, "density_g_cm3": 5.328, "optical_permittivity_zz": 4.321, "gap_ev": {"r2scan": 3.686, "hse06": 4.935, "dielectric_dependent_pbe0": 5.52, "dielectric_dependent_pbe0_with_vibrations": 5.211}, "cations": {"Hf": {"anions_around": 6.286, "median_bond_angstrom": 2.106}, "Ti": {"anions_around": 5.238, "median_bond_angstrom": 1.9}}, "largest_force_left_ev_angstrom": 0.035, "structure_from_learned_potential": {"lattice_angstrom": [[11.316, 0.0, 0.0], [0.0, 11.316, 0.0], [0.0, 0.0, 11.316]], "sites_fractional": [["Ti", 0.4198, 0.018, 0.8573], ["O", 0.9819, 0.7351, 0.2996], ["Ti", 0.8071, 0.6573, 0.7251], ["Ti", 0.7525, 0.0953, 0.9891], ["Hf", 0.5467, 0.4471, 0.7322], ["O", 0.9225, 0.6577, 0.8655], ["O", 0.4937, 0.8515, 0.8406], ["Ti", 0.9868, 0.5059, 0.8263], ["Ti", 0.9254, 0.7278, 0.4477], ["O", 0.0557, 0.3466, 0.7607], ["Ti", 0.956, 0.68, 0.1559], ["O", 0.4647, 0.502, 0.572], ["O", 0.567, 0.4496, 0.9099], ["O", 0.9692, 0.5621, 0.4581], ["O", 0.7288, 0.2133, 0.3491], ["O", 0.7296, 0.3511, 0.1344], ["O", 0.1164, 0.7137, 0.5203], ["Hf", 0.3598, 0.7397, 0.8523], ["O", 0.2994, 0.9041, 0.9354], ["O", 0.8941, 0.5225, 0.6972], ["O", 0.93, 0.0553, 0.2425], ["Ti", 0.6549, 0.1455, 0.746], ["O", 0.1046, 0.1469, 0.3933], ["Hf", 0.0461, 0.2169, 0.5556], ["Hf", 0.345, 0.1455, 0.153], ["O", 0.3451, 0.4214, 0.0562], ["Ti", 0.7548, 0.1146, 0.4678], ["O", 0.7462, 0.7946, 0.8326], ["O", 0.1484, 0.5195, 0.8767], ["O", 0.1184, 0.9489, 0.6354], ["O", 0.7608, 0.9846, 0.6931], ["O", 0.098, 0.4073, 0.1285], ["O", 0.9143, 0.0851, 0.4974], ["O", 0.1112, 0.9345, 0.2165], ["Hf", 0.9318, 0.9491, 0.6319], ["O", 0.6816, 0.1749, 0.5934], ["O", 0.4148, 0.0914, 0.3063], ["Ti", 0.0305, 0.0003, 0.3453], ["Hf", 0.2028, 0.5266, 0.0394], ["O", 0.3002, 0.3096, 0.267], ["O", 0.5553, 0.2614, 0.7923], ["O", 0.8646, 0.7757, 0.0697], ["Hf", 0.2243, 0.8283, 0.0976], ["Hf", 0.1222, 0.2918, 0.2759], ["O", 0.2098, 0.2586, 0.6206], ["Ti", 0.3664, 0.9378, 0.3186], ["O", 0.1985, 0.5075, 0.6293], ["O", 0.9411, 0.3283, 0.2795], ["Hf", 0.9017, 0.3757, 0.1086], ["O", 0.8669, 0.9828, 0.9911], ["O", 0.9195, 0.4014, 0.9277], ["O", 0.5302, 0.0303, 0.7185], ["O", 0.5425, 0.3653, 0.3342], ["Ti", 0.2179, 0.3782, 0.7196], ["Ti", 0.8989, 0.4155, 0.4183], ["O", 0.2988, 0.0525, 0.7714], ["O", 0.4427, 0.6169, 0.759], ["O", 0.6731, 0.1196, 0.1262], ["O", 0.2373, 0.7958, 0.7408], ["O", 0.362, 0.3789, 0.8008], ["Ti", 0.6384, 0.8201, 0.443], ["O", 0.0984, 0.3793, 0.437], ["O", 0.8847, 0.5424, 0.1533], ["O", 0.9004, 0.3151, 0.5382], ["Ti", 0.4245, 0.4031, 0.2244], ["Hf", 0.0245, 0.0426, 0.0838], ["O", 0.921, 0.199, 0.0401], ["O", 0.5621, 0.6413, 0.4444], ["O", 0.3022, 0.7787, 0.2545], ["O", 0.6399, 0.0294, 0.898], ["O", 0.4046, 0.1412, 0.9745], ["Ti", 0.1404, 0.5421, 0.4854], ["O", 0.3638, 0.7318, 0.5407], ["Hf", 0.4565, 0.3259, 0.9458], ["Hf", 0.1526, 0.9547, 0.8242], ["O", 0.4919, 0.2767, 0.1315], ["Hf", 0.3935, 0.6704, 0.3558], ["O", 0.8706, 0.7632, 0.6189], ["Ti", 0.8836, 0.8218, 0.9182], ["O", 0.7877, 0.1917, 0.8489], ["O", 0.2563, 0.5601, 0.3819], ["O", 0.6894, 0.97, 0.4377], ["Ti", 0.6333, 0.8983, 0.7474], ["O", 0.4443, 0.5598, 0.231], ["O", 0.4961, 0.8408, 0.3539], ["Ti", 0.6462, 0.2511, 0.2167], ["O", 0.9837, 0.1256, 0.7025], ["O", 0.0848, 0.8896, 0.9952], ["O", 0.975, 0.8877, 0.4598], ["O", 0.3312, 0.9685, 0.1501], ["O", 0.978, 0.8932, 0.7987], ["O", 0.7707, 0.7436, 0.4029], ["O", 0.7535, 0.4761, 0.4002], ["Hf", 0.9658, 0.2207, 0.8551], ["O", 0.6449, 0.388, 0.5933], ["O", 0.1636, 0.1593, 0.1507], ["Ti", 0.2131, 0.8281, 0.569], ["O", 0.1123, 0.6689, 0.107], ["O", 0.6585, 0.5963, 0.6964], ["O", 0.2604, 0.9241, 0.441], ["Ti", 0.6049, 0.4597, 0.4622], ["O", 0.0895, 0.1045, 0.9151], ["O", 0.598, 0.8088, 0.6081], ["Ti", 0.4946, 0.6624, 0.606], ["O", 0.3083, 0.6808, 0.0096]]}, "structure_after_r2scan": {"lattice_angstrom": [[11.212, -0.162, 0.132], [-0.162, 11.381, -0.157], [0.132, -0.157, 11.301]], "sites_fractional": [["Ti", 0.4219, 0.0152, 0.861], ["O", 0.9873, 0.7314, 0.2982], ["Ti", 0.8088, 0.6537, 0.7248], ["Ti", 0.7506, 0.0952, 0.997], ["Hf", 0.5438, 0.4449, 0.7267], ["O", 0.925, 0.6567, 0.8669], ["O", 0.4943, 0.8508, 0.8444], ["Ti", 0.9851, 0.5053, 0.8267], ["Ti", 0.9303, 0.7282, 0.4472], ["O", 0.0532, 0.345, 0.7518], ["Ti", 0.9484, 0.6794, 0.1548], ["O", 0.4617, 0.4993, 0.5699], ["O", 0.5673, 0.4521, 0.9043], ["O", 0.9717, 0.5636, 0.4594], ["O", 0.718, 0.2149, 0.3551], ["O", 0.7278, 0.3395, 0.1382], ["O", 0.1207, 0.719, 0.5139], ["Hf", 0.3569, 0.7394, 0.8519], ["O", 0.2969, 0.9024, 0.9391], ["O", 0.8941, 0.5173, 0.6986], ["O", 0.9225, 0.0588, 0.2451], ["Ti", 0.6569, 0.1425, 0.7534], ["O", 0.1047, 0.1528, 0.3929], ["Hf", 0.0444, 0.2254, 0.5578], ["Hf", 0.3454, 0.1481, 0.154], ["O", 0.3429, 0.4245, 0.0541], ["Ti", 0.7592, 0.1181, 0.4681], ["O", 0.7455, 0.7887, 0.8334], ["O", 0.1503, 0.5149, 0.8754], ["O", 0.1227, 0.9473, 0.6384], ["O", 0.7652, 0.9808, 0.6989], ["O", 0.0974, 0.4071, 0.1297], ["O", 0.9185, 0.0853, 0.4981], ["O", 0.1039, 0.9371, 0.2185], ["Hf", 0.9357, 0.9513, 0.6335], ["O", 0.6962, 0.1712, 0.6032], ["O", 0.4294, 0.0973, 0.2992], ["Ti", 0.0225, 0.0076, 0.3471], ["Hf", 0.2015, 0.528, 0.0382], ["O", 0.2999, 0.3114, 0.2645], ["O", 0.556, 0.2587, 0.7932], ["O", 0.8576, 0.7739, 0.0731], ["Hf", 0.2201, 0.8303, 0.1013], ["Hf", 0.1207, 0.2941, 0.2748], ["O", 0.2147, 0.2673, 0.6127], ["Ti", 0.3784, 0.9431, 0.3161], ["O", 0.1963, 0.5142, 0.6285], ["O", 0.9379, 0.3276, 0.2809], ["Hf", 0.9007, 0.3742, 0.1121], ["O", 0.8603, 0.9802, 0.996], ["O", 0.9225, 0.399, 0.9304], ["O", 0.5343, 0.0235, 0.7204], ["O", 0.5371, 0.3688, 0.3297], ["Ti", 0.2192, 0.3851, 0.715], ["Ti", 0.8976, 0.4161, 0.4212], ["O", 0.3038, 0.0462, 0.773], ["O", 0.4415, 0.6187, 0.7566], ["O", 0.6623, 0.1115, 0.1326], ["O", 0.2373, 0.7945, 0.7403], ["O", 0.3629, 0.3798, 0.7969], ["Ti", 0.642, 0.8193, 0.4417], ["O", 0.0972, 0.3831, 0.4375], ["O", 0.8779, 0.5396, 0.1569], ["O", 0.8948, 0.3133, 0.5364], ["Ti", 0.424, 0.4102, 0.2178], ["Hf", 0.0207, 0.0426, 0.0853], ["O", 0.9207, 0.1972, 0.0431], ["O", 0.5601, 0.6412, 0.4405], ["O", 0.3034, 0.7822, 0.2522], ["O", 0.6359, 0.0322, 0.9027], ["O", 0.4011, 0.1412, 0.9758], ["Ti", 0.1423, 0.5463, 0.4841], ["O", 0.3647, 0.7295, 0.5378], ["Hf", 0.4555, 0.3277, 0.9426], ["Hf", 0.1527, 0.9507, 0.8273], ["O", 0.4916, 0.2832, 0.1251], ["Hf", 0.3959, 0.6761, 0.3488], ["O", 0.8748, 0.758, 0.6199], ["Ti", 0.8812, 0.8203, 0.9216], ["O", 0.7903, 0.1889, 0.8552], ["O", 0.2587, 0.5602, 0.3748], ["O", 0.6946, 0.9706, 0.4437], ["Ti", 0.6353, 0.8935, 0.7484], ["O", 0.4502, 0.5656, 0.2233], ["O", 0.5044, 0.8418, 0.3473], ["Ti", 0.6366, 0.2453, 0.2226], ["O", 0.9856, 0.126, 0.7018], ["O", 0.0791, 0.8883, 0.9972], ["O", 0.9767, 0.8893, 0.46], ["O", 0.3277, 0.9725, 0.1535], ["O", 0.9753, 0.8937, 0.8003], ["O", 0.7745, 0.7447, 0.4017], ["O", 0.7543, 0.4784, 0.404], ["Hf", 0.9692, 0.2195, 0.8568], ["O", 0.633, 0.376, 0.5841], ["O", 0.1613, 0.1592, 0.1506], ["Ti", 0.2205, 0.8314, 0.5693], ["O", 0.1053, 0.6681, 0.1018], ["O", 0.6609, 0.5913, 0.6878], ["O", 0.2799, 0.9276, 0.4454], ["Ti", 0.6005, 0.4575, 0.4597], ["O", 0.0884, 0.1023, 0.9147], ["O", 0.6, 0.8057, 0.6076], ["Ti", 0.4919, 0.6598, 0.6019], ["O", 0.3071, 0.6826, 0.0103]]}, "run_times": ["r²SCAN and HSE06 on the channel's crystal in our DFT code (4 atoms): 11 s on 16 vCPUs (Intel Xeon).", "melt, quench and vibrations of the glass with PET-MAD, 6 runs (105 atoms): 894 to 1,101 s each on 4 vCPUs (Intel Xeon).", "r²SCAN relaxation of the glass in our DFT code, 6 runs (105 atoms): 194 to 494 s each on 16 vCPUs (AMD EPYC).", "levels of the glass in our DFT code, once with HSE06 and twice with dielectric-dependent PBE0, 6 runs (105 atoms): 345 to 821 s each on 16 vCPUs (AMD EPYC, Intel Xeon).", "melt and quench of the insulator on the channel with PET-MAD, 10 runs (282 atoms): 1,257 to 3,407 s each on 16 vCPUs (AMD EPYC).", "r²SCAN relaxation of the stack in our DFT code, 10 runs (372 atoms): 469 to 1,020 s each on 16 vCPUs (AMD EPYC, Intel Xeon)."]}